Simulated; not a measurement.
{"formula": "PdAuF6", "space_group": "P-1", "property": "Bader charges", "method": {"name": "r²SCAN, with Bader's analysis of the density", "program": "our DFT code", "known_error": "In our tests on over 100 crystals, our DFT code's and VASP's mean charges of an element differed by 0.01 e in the median, and by about 0.3 e at most, in perchlorates, where our DFT code's match a calculation with all the electrons."}, "notes": ["A Bader charge is not an oxidation state: in a salt it's usually smaller, and in an alloy it also counts how the atoms share the space.", "Our own script averages the atoms' charges, and gives any maximum of the density on a bond between two like atoms of a non-metal or metalloid to those atoms.", "The values leave out spin–orbit coupling.", "The remaining notes are on the crystal's structure and ground state.", "With spin–orbit coupling a gap in r²SCAN is usually too narrow, so it needn't be nearer the real one than the gap without.", "r²SCAN can choose the wrong magnetic order, or give one to a crystal that really has none."], "caution": "The crystal's structure or ground state is in some doubt; see the notes after the results.", "values": {"mean_charges_e": {"Pd": 1.86, "Au": 1.38, "F": -0.54}, "mean_basin_volumes_Å3": {"Pd": 10.7, "Au": 17.6, "F": 13.5}}, "structure": {"cell": {"a": 4.916, "b": 5.009, "c": 5.384, "alpha": 92.28, "beta": 109.15, "gamma": 116.63}, "sites": [["Pd", "1a", 0, 0, 0], ["Au", "1g", 0, 0.5, 0.5], ["F", "2i", 0.1441, 0.7547, 0.2236], ["F", "2i", 0.1897, 0.9282, 0.757], ["F", "2i", 0.4044, 0.3558, 0.2225]], "relaxed_in": "r²SCAN", "starting_structure": "a calculated one from the Open Quantum Materials Database"}, "ground_state": {"method": "r²SCAN", "program": "our DFT code", "energy_above_hull_meV_per_atom": 53, "magnetic_order": "antiferromagnetic", "kind_of_order_is_decided_in_this_method": false}, "notes_on_the_results": {"notes": ["The remaining notes are on the crystal's structure and ground state.", "The crystal's relaxation began in space group R-3 with 8 atoms in the primitive cell, and didn't keep that symmetry.", "Against the structure on which the magnetic orders were first compared, the lowest one's relaxation strains the crystal by up to 9.4% and shifts atoms by up to 0.27 Å.", "Without a U, the gap in r²SCAN of a compound with moments on an open d shell can be several times too narrow."]}, "run_times": {"this_property": ["Our DFT code, r²SCAN single point with Bader charges (16 atoms, 400 k-points, spin-polarised): 51 s on 16 vCPUs (AMD EPYC)."]}}